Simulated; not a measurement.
{"formula": "ErBi2O4Cl", "space_group": "P4/mmm", "property": "point defect", "of": {"defect": "Cl on O's site"}, "method": {"name": "HSE06 supercell at one k-point, with the atoms held where r²SCAN left them after a search in PBEsol, and corrected for its size", "program": "VASP 6.6.1, with our DFT code for the band gap and the permittivities, and pydefect 0.10.1 for the correction"}, "notes": ["Charges from +1 to −1 were calculated, in a supercell of 64 atoms whose images lie 10.9 Å apart. There, at one mean-value k-point, away from Γ, VASP relaxed eight defect structures with PBEsol, and then, with r²SCAN, the best at each charge that the defect held. A relaxation stops, often at its first step in the second functional, once it is predicted to gain under 4 meV more in the first or 8 meV in the second, and that gain is counted. One that runs out of steps may have up to 50 meV left. The size correction (after Kumagai and Oba) uses a static permittivity of 17 to 27 by axis.", "Only the nearest neighbours are listed, so longer bonds may be left out.", "A shallow level's depth isn't the hybrid's own, since the model takes its mass and permittivity from the study in r²SCAN. In such a compound of Bi, HSE06's gap may be too wide as well as too narrow, and the levels' depths err with it.", "The remaining notes are on the crystal's structure and ground state.", "Er is calculated as trivalent, with its 4f electrons held in the core, so their moment and levels are left out. Its PAW file is pslibrary's, regenerated with an added f projector that was set by agreement with VASP.", "The gap in r²SCAN is typically 20 to 30% too narrow, by our tests.", "With spin–orbit coupling a gap in r²SCAN is usually too narrow, so it needn't be nearer the real one than the gap without.", "The ground state's values with spin–orbit coupling are our DFT code's without it, plus the changes that VASP finds in r²SCAN, since our DFT code can't add it with our PAW files that hold 4f electrons in the core."], "caution": "Some of these results are doubtful; see the notes after them.", "structure": {"cell": {"a": 3.84, "c": 8.956}, "sites": [["Er", "1a", 0, 0, 0], ["Bi", "2h", 0.5, 0.5, 0.2761], ["O", "4i", 0, 0.5, 0.1513], ["Cl", "1b", 0, 0, 0.5]], "relaxed_in": "r²SCAN", "starting_structure": "a measured one from the Crystallography Open Database"}, "values": {"host_band_gap_eV": 2.45, "stable_charges": [1, 0], "transition_levels": [{"charges": "+1/0", "above_valence_band_eV": 2.45, "below_conduction_band_eV": 0.0, "kind": "shallow donor"}]}, "ground_state": {"method": "r²SCAN", "program": "our DFT code", "energy_above_hull_meV_per_atom": 0, "magnetic_order_without_4f_moments": "none"}, "notes_on_the_results": {"notes": ["VASP then ran HSE06 on two of the defect's structures and on the perfect cell, with the atoms held. Those are the states that were stable in r²SCAN or might become so, and the hybrid hasn't tested any other charge. The valence-band top is the perfect cell's highest level, moved by r²SCAN's step from its k-point to the true top, and the gap of 2.4 eV is HSE06's by our DFT code. These values leave out spin–orbit coupling, which narrows the ground state's gap by 0.16 eV. The 4f electrons of Er are held in the core, so any band edge, level or trapping that they would bring is left out.", "As the Fermi level rises through the gap, the defect's charge goes from +1 to 0. (+1/0) is shallow: no deeper state of its electron was found, and a hydrogen-like model with a calculated band mass of 0.28 free-electron masses binds it by under 0.01 eV. No negative state was found to be stable in the gap.", "Counting from the valence-band top, the study from r²SCAN's energies, in the same gap, has (+1/0) shallow, under 0.01 eV from the conduction-band bottom by a hydrogen-like model.", "At a charge of +1, it has 2 Bi at 2.56 Å, 2 Er at 2.70 Å and 5 O at 2.75 to 2.93 Å, where O had 2 Bi at 2.22 Å, 2 Er at 2.35 Å and 5 O at 2.71 Å, and lies 0.3 Å off the site.", "In HSE06 some of the charge is in a band at a charge of 0, so that state is left out.", "At a charge of −1 the extra electrons spread widely from each of the search's usual starting structures that settled in PBEsol, whose conduction band lies too low. So three distorted starting structures were relaxed again at a k-point where that band lies 1.10 eV higher. None gave a settled structure with those electrons localised in the gap. A DX centre isn't ruled out.", "These further numbers aren't settled. A state at a charge of 0 isn't counted, since some of the charge is in a band. If it is counted, then by HSE06's own states, at +1 and 0, (+1/0) lies 0.52 eV inside the conduction band. The energy of so spread an electron depends on the cell. At its one k-point, the perfect crystal's lowest empty level lies 0.75 eV above the conduction-band bottom, and the electron gains up to 0.12 eV by exchange with itself.", "The remaining notes are on the crystal's structure and ground state.", "The ground state's band edges weren't searched for again with spin–orbit coupling, so its gap with that may be too wide."], "on_the_method": {"known_error": "This sort of defect wasn't checked systematically, but donors' levels deeper than 0.1 eV were 0.3 eV from measured ones on average, and anion vacancies' 0.5 eV."}}, "run_times": {"this_property": ["Our DFT code, r²SCAN single point, 2 runs (8 atoms): 7 s (72 k-points) and 8 s (294 k-points) on 4 vCPUs (AMD EPYC).", "Our DFT code, HSE06 single point with band energies (8 atoms, 72 k-points, bands at 2 k-points): 31 s on 16 vCPUs (AMD EPYC).", "Our DFT code, r²SCAN single point with band energies (8 atoms, 128 k-points, bands at 4 k-points): 10 s on 4 vCPUs (AMD EPYC).", "Our DFT code, r²SCAN DFPT Γ-point phonons, permittivity and Born charges with their ground state (8 atoms, 100 k-points, 400-point k-mesh for the field's response in a reduced basis, 1,176-point k-mesh for the sum of the electric susceptibility): 99 s on 16 vCPUs (AMD EPYC).", "pydefect, finite-size charge corrections, 8 runs: 2 to 3 s each on 4 vCPUs (AMD EPYC), summing to 19 s.", "Its runs, timed or not, include those on the perfect crystal, and the semilocal search for the defect's structures."]}}